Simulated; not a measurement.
{"formula": "Li2MnCr(PO4)2", "space_group": "P2_1/m", "property": "orbital make-up of the electronic states", "method": {"name": "r²SCAN+U (U = 1.7 eV on Mn and 1 eV on Cr), with Löwdin's projections of the states", "program": "our DFT code", "known_error": "In our tests on eleven compounds of Cr to Ni, VASP's U, which acts on other orbitals than our DFT code's, gave the d states 1 to 9 points more of the valence edge, in one made the lowest empty state another band's, and moved the d states' centre up by up to 0.4 eV and the anion's p down by up to 0.6 in the five where those were compared, while another choice of orbitals often changes a share by 10 to 60% of itself."}, "notes": ["Our DFT code projects the states on free atoms' orbitals, made orthogonal by Löwdin's method, and our own script averages over energy, so counts and shares are approximate.", "A shell's centre is the mean energy of the middle 80% of its filled states, over all its element's atoms, and its marks are the means around their 10% and 90% points. Its count includes its share of the bonds, so a formally empty shell has one too.", "What a shell has below the lowest energy that is counted, as in the 2s bands of N, O and F, is left out, so its count can be short.", "Energies are from the valence-band top, and states are counted down to −12 eV. A shell may have gaps between its marks, so its centre is a mean and needn't be a level. Weight in a distant band can pull a mark far out, and the centre too.", "The U lowers the filled states of the shell that it acts on and raises the empty ones, so these figures depend on its size.", "The shares of the highest filled and the lowest empty state are means over any states that are degenerate with them. Those within 0.3 eV can differ, since a flatter band nearby can outweigh that state.", "The rest of the states lies in shells that aren't named, such as most elements' outer s, or in no orbital, as between the atoms. Most metals' empty p shells aren't projected on, so their neighbours' counts and shares take in part of that weight.", "The remaining notes are on the crystal's structure and ground state.", "In our tests on oxides, the gap in r²SCAN with a U missed measured ones by 0.5 eV on average, and was about as often too wide as too narrow.", "r²SCAN+U can choose the wrong magnetic order, or give one to a crystal that really has none."], "caution": "The crystal's structure or ground state is in some doubt; see the notes after the results.", "values": {"filled_shells": {"Mn 3d": {"electrons_per_atom": 5.2, "centre_eV": -3.72, "lower_mark_eV": -6.5, "upper_mark_eV": -2.0}, "Cr 3d": {"electrons_per_atom": 4.4, "centre_eV": -1.8, "lower_mark_eV": -6.1, "upper_mark_eV": -0.2}, "P 3p": {"electrons_per_atom": 1.1, "centre_eV": -8.06, "lower_mark_eV": -8.8, "upper_mark_eV": -5.8}, "O 2p": {"electrons_per_atom": 5.1, "centre_eV": -5.8, "lower_mark_eV": -8.9, "upper_mark_eV": -3.6}}, "shares_within_0.3_eV_of_the_valence_band_top_percent": {"Cr 3d": 78, "O 2p": 15, "P 3p": 1, "Mn 3d": 1, "the rest": 5}, "shares_within_0.3_eV_of_the_conduction_band_bottom_percent": {"Cr 3d": 77, "O 2p": 9, "P 3p": 3, "Mn 3d": 1, "the rest": 11}, "shares_of_the_highest_filled_state_percent": {"Cr 3d": 76, "O 2p": 19, "Mn 3d": 1, "the rest": 4}, "shares_of_the_lowest_empty_state_percent": {"Cr 3d": 78, "O 2p": 6, "P 3p": 4, "Mn 3d": 1, "the rest": 11}}, "structure": {"cell": {"a": 4.721, "b": 6.2, "c": 10.245, "beta": 91.65}, "sites": [["Li", "2a", 0, 0, 0], ["Li", "2d", 0.5, 0, 0.5], ["Mn", "2e", 0.0329, 0.25, 0.2825], ["Cr", "2e", 0.4429, 0.25, 0.7848], ["P", "2e", 0.5809, 0.25, 0.089], ["P", "2e", 0.9037, 0.25, 0.5956], ["O", "2e", 0.2295, 0.25, 0.6043], ["O", "2e", 0.2581, 0.25, 0.0912], ["O", "2e", 0.6943, 0.25, 0.9485], ["O", "2e", 0.7854, 0.25, 0.4536], ["O", "4f", 0.2239, 0.5489, 0.3382], ["O", "4f", 0.2812, 0.5533, 0.8405]], "relaxed_in": "r²SCAN+U (U = 1.7 eV on Mn and 1 eV on Cr)", "starting_structure": "a calculated one from the Materials Project"}, "ground_state": {"method": "r²SCAN+U", "program": "our DFT code", "energy_above_hull_meV_per_atom": 23, "magnetic_order": "antiferromagnetic"}, "notes_on_the_results": {"notes": ["The remaining notes are on the crystal's structure and ground state.", "The electrons with a U may settle in several states, and this is the lowest that a search found in this cell."]}, "run_times": {"this_property": ["Our DFT code, r²SCAN+U single point with density of states (56 atoms, 72 k-points, 324-point k-mesh for the density of states, spin-polarised): 5.3 min on 16 vCPUs (Intel Xeon)."]}}